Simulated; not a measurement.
{"property": "formation energy and charge levels of a defect in a 2D semiconductor or insulator", "host": "monolayer MoSe₂ (2H)", "formula": "MoSe2", "defect": "an adatom of Re", "symbol": "Re_ad", "series": ["Adatoms on monolayer MoSe₂, with what is put in changing", "Monolayers with Re as an adatom, with the host changing"], "method": "Plane-wave PAW DFT in our DFT code, on a free-standing monolayer that repeats only in its plane, with no symmetry and no vibrations. r²SCAN+rVV10 made 141 rough relaxations in a cell of 48 sites at one k-point, from different sites, remade bonds, random moves and net spins, and from the lowest neutral shapes among 120 relaxations in a learned potential. The search had no starts from the learned potential PET-MAD. In 3,051 other cases its starts gave a neutral form over 0.1 eV (4% of a typical gap) below the other first starts' in 1.0%, and such a form of another defect in 2.4%. That test covered only neutral states. r²SCAN+rVV10 relaxed the lowest few at each charge in the main cell of 108 sites at Γ, and HSE06, which has no dispersion here, relaxed the lowest few of those, and each charge's shape at the next. r²SCAN+rVV10 also tried HSE06's lowest. rev-vdW-DF2 relaxed only r²SCAN+rVV10's lowest, or failing that HSE06's. Each of these three functionals has its own lattice, which is held. Forces were brought under 0.025 eV/Å. The charges from −2 to +2 were tried. The screened hybrid is a single point on HSE06's structure. It is r²SCAN with a share of exact exchange that follows the sheet's calculated screening, from 6% at short range to 100% at long range. Spin–orbit coupling is only in the values that name it, which are single points with any moment along the normal. Each listed charge's lowest state in the main cell was tested by our DFT code's search for lower electronic states. A charged cell is corrected to a lone defect by our own form of the dielectric-slab correction (after Komsa and others, Phys. Rev. X 4, 031044), with r²SCAN+rVV10's static polarisabilities and the far atoms' potentials.", "lab_check_and_known_error": "This kind missed its lab check for levels, sites and ionisation energies, and passed it for the type of doping. The levels were measured by tunnelling in Mo and W dichalcogenides on substrates, while these sheets are free, and are themselves uncertain by 0.1 to 0.35 eV. With spin–orbit shifts added, HSE06's one-electron levels missed 21 measured depths by 0.30 eV on average (14% of the gap, against a mark of 10%), mostly by being shallower, and ordered 87% of clearly different pairs rightly. Its charge transition levels missed 12 by 0.29 eV (15%), the screened hybrid's by 0.27 (14%), and both ordered only 55% rightly. HSE06 had the measured type of doping in 24 of 26 cases, and the site, shape or spin in 10 of 14, some of them measured on thicker crystals, and two hosts' ionisation energies missed by 3% on average. Before doubtful measurements were set aside those were 25 of 29, 10 of 15 and, for three hosts, 6%. No formation energy was checked against a measurement. In r²SCAN+rVV10, and mostly in Mo and W dichalcogenides, a cell about twice as large moved formation energies and levels by 0.02 eV on average (under 1% of the mean energy or gap), though a shallow carrier's can move by 0.2. In that functional VASP repeated 49 formation energies to 0.02 eV on average (0.7% of their mean size), and 99 levels to under 0.01 eV (0.3% of the gap). In 59 cases from across this kind, a search with three times the starts found an HSE06 state that was over 0.1 eV lower (4% of a typical gap) at 10 of 195 charges, by up to 0.85 eV, though at none in a Mo or W dichalcogenide.", "definitions": "A defect counts as named while its guests stay near their sites and no other atom leaves its own by most of a bond. Other defects of the same atoms, such as swaps, weren't searched in full. Charge transition levels are thermodynamic, between the lowest shapes and spins found at each charge, and include the weakly screened energy of charging a sheet in vacuum. Of the band gaps, only the screened hybrid's and G₀W₀'s have that energy too, so a level just beyond another method's edge (a negative depth) can be inside a free sheet's gap. The screened hybrid's depths can be a few tenths of an eV too large, as its gap is mostly wider than G₀W₀'s and lacks spin–orbit coupling. A substrate or a dielectric would narrow the gap, and make donors and acceptors shallower. A carrier spreads over the cell if its mean weight on the outer half of the atoms is over 60% of that on all. A charge that is only such a carrier isn't counted, and a method that doesn't hold a charge has no value for its levels. A defect that is positive at mid-gap acts as a donor, and one that is negative as an acceptor, while a neutral one may still be a deep trap. There two charges are given where a level lies within 0.1 eV, and a neutral defect's spread carrier counts as given up. The screening length is 2π times the in-plane polarisability. One-electron levels are Kohn–Sham eigenvalues above that method's valence band, aligned by the far atoms with no charge correction. They're among the ten bands on either side of the last filled one, less those that spread over the cell. Without spin or spin–orbit coupling each holds two electrons. HSE06's solid reservoirs have r²SCAN+rVV10's cells, which are scaled to its own minimum unless they hold layers, chains or molecules. In a limit that is rich in one of the host's elements, the monolayer sets the other's, and no further compound is considered. A method in which the monolayer is unstable against its elements has no such limits. Heights count from the bent sheet, and nearest atoms are in Å from the defect's middle, with z along the normal. Moments are Hirshfeld's. A small v is a vacancy.", "notes": ["HSE06 suits metals poorly, so its formation energies that rest on metallic Re are less sure, though the levels don't rest on that. In HSE06, r²SCAN+rVV10 and rev-vdW-DF2 that metal has a cohesion of about 6.8, 8.0 and 8.1 eV an atom.", "In HSE06 and r²SCAN+rVV10 neutral Re_ad is metastable, since the same atoms are lower as another defect, which is described at the end. No barrier between them was calculated, and no other neutral value is of that form.", "In HSE06 the level to the charge +2 lies well inside the valence band, and isn't listed.", "In r²SCAN+rVV10 the level to the charge -2 lies well inside the conduction band, and isn't listed."], "host_values": {"lattice_constants_Å": {"HSE06": [3.281], "r²SCAN+rVV10": [3.304], "rev-vdW-DF2": [3.304]}, "bonds_in_HSE06_Å": {"Mo–Se": [2.51]}, "band_gap_eV": {"HSE06": 1.98, "screened hybrid": 2.44, "r²SCAN+rVV10": 1.57, "rev-vdW-DF2": 1.49, "r²SCAN+rVV10 with spin–orbit coupling": 1.46, "G₀W₀ from r²SCAN, on HSE06's structure": 2.18}, "valence_band_from_the_vacuum_eV": {"HSE06": -5.72, "screened hybrid": -5.99, "r²SCAN+rVV10": -5.58, "rev-vdW-DF2": -5.53, "r²SCAN+rVV10 with spin–orbit coupling": -5.48}, "static_screening_length_in_r²SCAN+rVV10_Å": 49.5, "carriers_trapped_by_the_perfect_sheet": {"about": "In the same cells and methods, the sheet with no defect was searched for a pair of holes or of electrons that traps itself, from joined atoms and broken bonds, and in HSE06 for a single carrier, from a few distortions. A positive depth means that they are lower trapped than in the band, and a negative one that the state is metastable. No barrier to trapping was calculated, and none of this was checked against a measurement.", "states": [{"carriers": "an electron", "structure_in_HSE06": "No bond is made or broken. The largest moment is 0.53 μB, on Mo.", "transition": "(0/-1)", "below_the_conduction_band_eV": {"HSE06": -0.29, "screened hybrid": -0.07}}]}, "formation_energy_eV_per_formula_unit": {"HSE06": -2.31, "r²SCAN+rVV10": -2.05, "rev-vdW-DF2": -1.85}}, "formation_energy_when_neutral_eV": {"caution": "Some of these results are doubtful; see the notes after them.", "from hcp Re": {"HSE06": 5.6, "r²SCAN+rVV10": 5.62, "rev-vdW-DF2": 5.45}, "notes_on_the_results": {"caution": ["At the charge 0 the same atoms were 1.2 eV lower as another defect, in HSE06, which isn't counted."]}}, "energy_released_as_the_free_neutral_atom_joins_the_sheet_eV": {"HSE06": 1.23, "r²SCAN+rVV10": 2.34, "rev-vdW-DF2": 2.63}, "charge_with_the_Fermi_level_at_mid_gap": {"HSE06": "0", "screened hybrid": "0", "r²SCAN+rVV10": "0", "rev-vdW-DF2": "0"}, "charges_stable_within_the_gap": {"HSE06": [1, 0, -1], "screened hybrid": [1, 0, -1]}, "charge_transition_levels": [{"transition": "(+1/0)", "caution": "Some of these results are doubtful; see the notes after them.", "from_the_vacuum_eV": {"HSE06": -5.29, "screened hybrid": -5.26, "r²SCAN+rVV10": -5.28, "rev-vdW-DF2": -5.26, "r²SCAN+rVV10 with spin–orbit coupling": -5.27}, "above_the_valence_band_eV": {"HSE06": 0.44, "screened hybrid": 0.72, "r²SCAN+rVV10": 0.3, "rev-vdW-DF2": 0.27, "r²SCAN+rVV10 with spin–orbit coupling": 0.21}, "below_the_conduction_band_eV": {"HSE06": 1.54, "screened hybrid": 1.71, "r²SCAN+rVV10": 1.27, "rev-vdW-DF2": 1.22, "r²SCAN+rVV10 with spin–orbit coupling": 1.25}, "notes_on_the_results": {"caution": ["At the charge +1 the same atoms were 1.4 eV lower as another defect, in HSE06, which isn't counted. At the charge 0 the same atoms were 1.2 eV lower as another defect, in HSE06, which isn't counted."]}}, {"transition": "(0/-1)", "caution": "Some of these results are doubtful; see the notes after them.", "from_the_vacuum_eV": {"HSE06": -4.46, "screened hybrid": -4.43, "r²SCAN+rVV10": -4.5, "rev-vdW-DF2": -4.56, "r²SCAN+rVV10 with spin–orbit coupling": -4.49}, "above_the_valence_band_eV": {"HSE06": 1.26, "screened hybrid": 1.55, "r²SCAN+rVV10": 1.08, "rev-vdW-DF2": 0.98, "r²SCAN+rVV10 with spin–orbit coupling": 0.99}, "below_the_conduction_band_eV": {"HSE06": 0.72, "screened hybrid": 0.88, "r²SCAN+rVV10": 0.49, "rev-vdW-DF2": 0.52, "r²SCAN+rVV10 with spin–orbit coupling": 0.47}, "notes_on_the_results": {"caution": ["At the charge 0 the same atoms were 1.2 eV lower as another defect, in HSE06, which isn't counted. At the charge -1 the same atoms were 2.6 eV lower as another defect, in r²SCAN+rVV10's rough search, which isn't counted."]}}], "agreement_of_the_methods": "HSE06, r²SCAN+rVV10 and rev-vdW-DF2 agree on the sign of the formation energy from the elements, and span 0.17 eV, or 3% of the largest. HSE06, screened hybrid, r²SCAN+rVV10 and rev-vdW-DF2 agree on its charge at mid-gap. From the vacuum, the 4 functionals' (+1/0) levels span 0.03 eV, or 2% of HSE06's gap. From the vacuum, the 4 functionals' (0/-1) levels span 0.13 eV, or 7% of HSE06's gap.", "states": [{"charge": 1, "method": "HSE06", "net_spin_μB": 0, "structure": "One Re lies 1.56 Å from the sheet's middle plane, in a hollow, with 3 Mo at 2.27 and 2.91 (×2) Å and 4 Se at 2.37 (×2), 2.59 and 2.63 Å. Of the host's atoms, these have drawn apart: Mo–Se from 2.51 to 3.61 Å (×2). The sheet bends by 0.2 Å across the cell.", "Bader_charges_e": ["Re +0.34"], "one_electron_levels_in_the_gap_eV": {"HSE06": ["0.06: filled, 46% on Mo, 38% on Se, 17% on Re", "1.09: empty, 50% on Mo, 28% on Se, 22% on Re", "1.46: empty, 55% on Mo, 28% on Se, 17% on Re", "1.83: empty, 66% on Mo, 30% on Se"], "r²SCAN+rVV10 with spin–orbit coupling": ["0.04 (×2): filled", "0.61 (×2): empty", "0.97 (×2): empty", "1.31 (×2): empty"]}, "charge_correction_eV": 0.74, "nearest_atoms": ["Re 0.00 0.00 1.59", "Mo 0.00 1.06 -0.41", "Se -2.31 -0.08 2.11", "Se 2.31 -0.08 2.11", "Se 0.00 -2.57 1.91", "Se 0.00 2.63 1.57", "Mo -1.87 -1.78 0.26", "Mo 1.87 -1.78 0.26", "Se -1.81 -0.02 -1.63", "Se 1.81 -0.02 -1.63", "Mo 3.41 1.01 0.05", "Mo -3.41 1.01 0.05"]}, {"charge": 0, "method": "HSE06", "net_spin_μB": 1, "structure": "One Re lies 1.46 Å from the sheet's middle plane, in a hollow, with 3 Mo at 2.23 and 2.89 (×2) Å and 4 Se at 2.37 (×2), 2.63 and 2.67 Å. Of the host's atoms, these have drawn apart: Mo–Se from 2.51 to 3.63 Å (×2). The sheet bends by 0.2 Å across the cell.", "largest_moments_μB": ["Mo 0.39", "Mo 0.39", "Re 0.16", "Mo 0.07", "Mo -0.05", "Mo -0.05"], "Bader_charges_e": ["Re +0.35"], "one_electron_levels_in_the_gap_eV": {"HSE06": ["0.15: up, filled, 51% on Mo, 37% on Se, 12% on Re", "0.43: up, filled, 51% on Mo, 31% on Se, 19% on Re", "1.59: up, empty, 55% on Mo, 27% on Se, 18% on Re", "1.92: up, empty, 72% on Mo, 26% on Se", "0.02: down, filled, 48% on Mo, 41% on Se, 11% on Re", "0.24: down, filled, 44% on Mo, 39% on Se, 18% on Re", "1.38: down, empty, 54% on Mo, 31% on Se, 15% on Re", "1.72: down, empty, 55% on Mo, 27% on Se, 18% on Re"], "r²SCAN+rVV10 with spin–orbit coupling": ["0.03: filled", "0.12: filled", "0.20: filled", "0.45: filled", "0.88: empty", "1.11: empty", "1.21: empty", "1.42: empty"]}, "nearest_atoms": ["Re 0.00 0.00 1.48", "Mo 0.00 1.14 -0.43", "Se -2.29 -0.08 2.10", "Se 2.29 -0.08 2.10", "Se 0.00 -2.60 1.86", "Se 0.00 2.67 1.57", "Mo -1.89 -1.82 0.25", "Mo 1.89 -1.82 0.25", "Se -1.79 -0.03 -1.63", "Se 1.79 -0.03 -1.63", "Mo 3.40 1.00 0.04", "Mo -3.40 1.00 0.04", "Se 0.00 -2.60 -1.33"], "next_states_found": [{"higher_by_eV": {"HSE06": 0.35}, "net_spin_μB": 3, "structure": "One Re lies 0.04 Å beyond the sheet's outer plane of atoms, in a hollow, with 3 Mo at 2.27 and 2.97 (×2) Å and 4 Se at 2.34 (×2), 2.61 and 2.88 Å. Of the host's atoms, these have drawn apart: Mo–Se from 2.51 to 3.54 Å (×2)."}, {"higher_by_eV": {"HSE06": 0.89}, "net_spin_μB": 3, "structure": "One Re lies 1.10 Å beyond the sheet's outer plane of atoms, in line with a site of Mo along the normal, with 3 Se at 2.35 (×2) and 2.39 Å and 1 Mo at 2.68 Å."}]}, {"charge": -1, "method": "HSE06", "net_spin_μB": 0, "structure": "One Re lies 1.25 Å from the sheet's middle plane, in a hollow, with 3 Mo at 2.18 and 2.80 (×2) Å and 4 Se at 2.38 (×2), 2.72 and 2.84 Å. Of the host's atoms, these have drawn apart: Mo–Se from 2.51 to 3.65 Å (×2). The sheet bends by 0.2 Å across the cell.", "Bader_charges_e": ["Re +0.38"], "one_electron_levels_in_the_gap_eV": {"HSE06": ["0.15: filled, 49% on Se, 33% on Mo, 18% on Re", "0.27: filled, 51% on Mo, 37% on Se, 11% on Re", "0.54: filled, 56% on Mo, 34% on Se, 10% on Re", "1.78: empty, 50% on Mo, 26% on Se, 24% on Re"], "r²SCAN+rVV10 with spin–orbit coupling": ["0.15 (×2): filled", "0.23 (×2): filled", "0.50 (×2): filled", "1.29 (×2): empty"]}, "charge_correction_eV": 0.72, "nearest_atoms": ["Re 0.00 0.00 1.28", "Mo 0.00 1.33 -0.45", "Se -2.23 -0.04 2.10", "Se 2.23 -0.04 2.10", "Se 0.00 -2.65 1.86", "Mo -1.87 -1.82 0.27", "Mo 1.87 -1.82 0.27", "Se 0.00 2.83 1.54", "Se -1.76 0.01 -1.58", "Se 1.76 0.01 -1.58", "Se 0.00 -2.60 -1.33", "Mo 3.39 1.05 0.05", "Mo -3.39 1.05 0.05"], "next_states_found": [{"higher_by_eV": {"HSE06": 1.3}, "net_spin_μB": 2, "structure": "One Re lies 1.11 Å beyond the sheet's outer plane of atoms, in line with a site of Mo along the normal, with 3 Se at 2.32 Å and 1 Mo at 2.68 Å."}, {"higher_by_eV": {"HSE06": 1.62}, "net_spin_μB": 4, "structure": "One Re lies 1.28 Å beyond the sheet's outer plane of atoms, in line with a site of Mo along the normal, with 3 Se at 2.38 Å and 1 Mo at 2.82 Å."}]}], "lowest_neutral_shapes_of_the_search": [{"method": "r²SCAN+rVV10, roughly, in the small cell", "above_the_lowest_eV": 0.0, "net_spin_μB": 3, "structure": "One Re lies 0.01 Å beyond the sheet's outer plane of atoms, in a hollow, with 3 Mo at 2.29 and 2.96 (×2) Å and 4 Se at 2.34 (×2), 2.62 and 2.81 Å. Of the host's atoms, these have drawn apart: Mo–Se from 2.53 to 3.58 Å and Mo–Se from 2.53 to 3.59 Å."}, {"method": "r²SCAN+rVV10, roughly, in the small cell", "above_the_lowest_eV": 0.63, "net_spin_μB": 3, "structure": "One Re lies 1.06 Å beyond the sheet's outer plane of atoms, in line with a site of Mo along the normal, with 3 Se at 2.33 (×2) and 2.38 Å and 1 Mo at 2.68 Å."}, {"method": "r²SCAN+rVV10, roughly, in the small cell", "above_the_lowest_eV": 0.79, "net_spin_μB": 5, "structure": "One Re lies 1.46 Å beyond the sheet's outer plane of atoms, in line with a site of Mo along the normal, with 3 Se at 2.42 (×2) and 2.47 Å and 1 Mo at 3.07 Å."}, {"method": "r²SCAN+rVV10, roughly, in the small cell", "above_the_lowest_eV": 1.21, "net_spin_μB": 5, "structure": "One Re lies 2.08 Å beyond the sheet's outer plane of atoms, in a hollow, with 3 Se at 2.79 Å."}], "the_same_neutral_atoms_as_another_defect": {"lower_by_eV": {"HSE06": 1.24, "r²SCAN+rVV10": 1.24}, "method": "HSE06", "net_spin_μB": 1, "structure": "One Se lies 1.91 Å outwards and 0.24 Å sideways from a site of Se, with 1 Re at 2.24 Å. From it, that site's other neighbours are 3 Mo at 3.82 and 4.26 (×2) Å. One Re lies 0.06 Å inwards and 0.82 Å sideways from a site of Se, with 3 Se at 2.24 and 2.57 (×2) Å and 4 Mo at 2.50 (×2), 2.98 and 3.32 Å."}, "run_times": ["r²SCAN+rVV10 single point in our DFT code (48 atoms): 16 s on 4 vCPUs (AMD EPYC).", "r²SCAN+rVV10 rough relaxations of the search, up to eight in turn, in our DFT code, 25 runs (49 atoms): 53 to 5,576 s each on 4 vCPUs (AMD EPYC 9755).", "relaxations with a learned potential, and not DFT (49 atoms): 5 s on one shared H100.", "r²SCAN+rVV10 single point in our DFT code, 6 runs (108 to 109 atoms): 37 to 237 s each on 16 vCPUs (AMD EPYC, AMD EPYC 9755).", "r²SCAN+rVV10 relaxation in our DFT code, 14 runs (109 atoms): 119 to 543 s each on 16 vCPUs (AMD EPYC 9755, Intel Xeon 6975P-C).", "HSE06 single point in our DFT code (108 atoms): 18 s on one H200.", "HSE06 relaxation in our DFT code, 17 runs (109 atoms): 15 to 51 s each on one H100.", "r²SCAN+rVV10 search for a lower electronic state in our DFT code, 5 runs (109 atoms): 392 to 912 s each on 16 vCPUs (AMD EPYC 9755, Intel Xeon 6975P-C).", "HSE06 search for a lower electronic state in our DFT code, 5 runs (109 atoms): 47 to 119 s each on one H100.", "screened hybrid single point in our DFT code (108 atoms): 23 s on one H200.", "screened hybrid single point with a search for a lower electronic state in our DFT code, 4 runs (109 atoms): 55 to 129 s each on one H100.", "rev-vdW-DF2 single point in our DFT code (108 atoms): 30 s on 16 vCPUs (AMD EPYC).", "rev-vdW-DF2 relaxation with a search for a lower electronic state in our DFT code, 4 runs (109 atoms): 155 to 460 s each on 16 vCPUs (AMD EPYC 9755).", "r²SCAN+rVV10 spin–orbit single point in our DFT code (108 atoms): 14 s on one H200.", "r²SCAN+rVV10 spin–orbit single point with a search for a lower electronic state in our DFT code, 4 runs (109 atoms): 22 to 46 s each on one H100."]}